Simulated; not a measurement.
{"step": "Si2H6* + F* → SiH3SiH2* + HF*", "covered_by": "F*, 25 in the cell, or 16.3 a nm²", "face": "NbSi₂(10-12)", "about": "Part of a network of reactions for the thermal atomic layer deposition of NbSi2 on itself. The slab was cut from the crystal at rev-vdW-DF2's lattice (a = 4.810, c = 6.607 Å), and is 7.6 Å thick, with its lowest 52% of atoms held and Si outermost. In rev-vdW-DF2 it had the lowest surface energy, by only 1 to 3%, of 24 endings of 6 low-index faces that aren't polar, each in its smallest cell, at chemical potentials midway between those of the film's equilibria with its two neighbouring solids. In rev-vdW-DF2's tests of this slab with Cl, CO and an adatom, a finer k-mesh than the energies' moved an energy of adsorption by up to 0.006 eV (0.5%), a wider cell (where the site was the same) by 0.01 eV (1.0%), and more held layers by 0.03 eV (2.5%), where the percentages are of those energies' mean size.", "method": "Plane-wave PAW DFT in our DFT code. rev-vdW-DF2 made the structures and vibrations, from starts that learned potentials proposed, and r²SCAN+rVV10, optB88-vdW and RPBE are single points on those structures. optB88-vdW is close kin to rev-vdW-DF2, so their agreement shows little. RPBE has no dispersion, so it binds large fragments too weakly, to the slab and to each other. A star marks what is adsorbed. Energies are electronic, with no zero-point energy unless they say so. PET-MAD ran with D3 dispersion. The slab is Nb27Si60, with its lowest 45 atoms held, in a cell of 1.53 nm² by 27.5 Å, with a dipole correction. Its k-mesh is 2×2 shifted for structures and 3×3 shifted for energies, which are extrapolated from a Gaussian smearing of 0.2 eV. Each energy had a search for lower electronic states. rev-vdW-DF2's also tested for a magnet, and the other methods have spin only where it found one. In a bond or a structure the slab's atoms are marked (s) and the layer's (l), and z is from the slab's highest atom under the layer alone. Atoms count as bonded within 1.22 times the sum of their covalent radii plus 0.1 Å, and hollows of different stacking aren't told apart. Wavenumbers are with the slab held still, so by the reduced mass the stretch of a bond to one of its atoms is too low, by up to about half where that atom is much the lighter. The layer is held still too, so the stretch of a heavy atom's bond to one of its light atoms can be several times too low. The layer's copies are spectators, and whatever the equation names is added to them. Every structure has that same count, which stay whole on the slab but are arranged anew, and its energy is taken against the layer alone, as its own search arranged it, which needn't be the lowest way. What is added can squeeze the spectators into the rest of a small cell, which can cost more than on a wide face at this coverage. Only a metal atom that is added, bare or in a complex, may bond to spectators, and not if one of its ligands is their like. Any other bond to one counts as another species, and so as another step. Whether such a layer would form, or last at a process's temperature, isn't tested here. Each reactant and product is at its lowest found, in a cell of its own with the whole layer. But Si2H6* was sought by landing the free molecule, so a lower form may lie behind a barrier. A path may pass through such a form, and the values still count from the given one.", "the_layer_alone_in_rev-vdW-DF2": {"copies_by_their_bonds": {"F to 1 Si": 13, "F to 1 Nb and 1 Si": 10, "F to 2 Nb and 1 Si": 2}, "copies_under_a_slab_atom": 3, "it_rebuilds_the_face": "It moves atoms of the slab by up to about 1.6 Å."}, "search": "The learned potential PET-MAD began 18 scans and 40 guesses with the bonds half made, tried tops in 80 further arrangements of the spectators, and refined the lowest.", "known_errors": ["Against 15 barriers of small molecules on Ru, Rh, Ir and NiAl, derived from measurements (three are those of functionals that match molecular beams, one of them RPBE), the mean absolute error was 0.41 eV (46% of the mean size) in rev-vdW-DF2, 0.50 (55%) in r²SCAN+rVV10, 0.35 (39%) in optB88-vdW and 0.16 (18%) in RPBE. On average rev-vdW-DF2 put the 7 from the gas 0.56 eV (77%) too low, the 5 splittings on the surface 0.29 eV (31%) too low and the 3 recombinations 0.28 eV (22%) too high. In rev-vdW-DF2, 29 differences between them of over 0.2 eV (0.87 on average) were 58% off, and 86% had the right sign. So rev-vdW-DF2 missed our pass mark (0.2 eV and 25%, with differences under 50% off and 85% right in sign). RPBE met it. Trends between faces are barely tested. No measured case had a halogen, a precursor or a large ligand, or was on Mo or a silicide.", "That check is of clean faces. Among spectators only two values were checked, water's binding among O on Ru and CO's barrier to burning among O on Rh (with 0.44 of a layer, against the measured 0.5), and the mean absolute error was 0.18 eV (20% of the mean size) in rev-vdW-DF2, 0.33 (37%) in r²SCAN+rVV10, 0.18 (21%) in optB88-vdW and 0.27 (30%) in RPBE. These are too few for a pass.", "A lower arrangement may exist. A fragment that is no step's reactant has seldom had such a start.", "Of 161 random states and tops on covered faces, a search twice as long from another seed found one lower by over 0.1 eV for 29 (18%), by 1.12 eV at most, and only a higher one for 25. It found one for 1 of the 2 that had none.", "In 14 random cases with no spin in the narrower cells, VASP's r²SCAN+rVV10 gave the saddles' heights over their two ends within 0.008 eV of this program's on average (1.0% of their mean size), and 0.04 eV at worst."], "outcome": "Its barrier is unknown, which doesn't show that the step is slow. At the top that was found, a spectator had reacted or been pushed off, or an atom of the slab had left its site. That may mean that the layer leaves it no room or reacts with it, or only that the search failed.", "reaction_energy_eV": {"covered": {"rev-vdW-DF2": 1.35, "r²SCAN+rVV10": 1.59, "optB88-vdW": 1.62, "RPBE": 1.56, "range": "0.27 eV, 18% of their mean size (0.27 eV without RPBE)", "signs": "agree"}, "clean": {"rev-vdW-DF2": 0.49, "r²SCAN+rVV10": 0.51, "optB88-vdW": 0.76, "RPBE": 0.42}}, "notes": ["Si2H6* is bound differently on the clean face (Si to 2 Nb and 1 Si; H to 1 Nb (×2)), so the two faces' values are of unlike states."], "doubts": ["Some of these results are doubtful; see the notes after them."], "notes_on_the_results": {"doubts": ["Si2H6*, with the layer, moves an atom of the slab by about 1.56 Å, so it doesn't simply lie on the face as that was cut.", "On PET-MAD 33 of 112 starts of Si2H6* broke up, so it may split where it reaches the slab, as most of those starts put it in a ready hole in the layer. Its state is only the lowest that stayed whole.", "In rev-vdW-DF2 2 of 4 starts of Si2H6* on the clean face didn't stay as they were. The lowest of those became SiH3SiH2* + H*, 0.05 eV above the given state, which may be short-lived.", "On PET-MAD 15 of 40 starts of Si2H6* on the clean face broke up, so it may split as it lands. Its state is only the lowest that stayed whole.", "F*, with the layer, moves an atom of the slab by about 2.01 Å, so it doesn't simply lie on the face as that was cut.", "HF*, with the layer, moves an atom of the slab by about 1.56 Å, so it doesn't simply lie on the face as that was cut.", "SiH3SiH2*, with the layer, moves an atom of the slab by about 1.86 Å, so it doesn't simply lie on the face as that was cut.", "In rev-vdW-DF2 1 of 5 starts of SiH3SiH2* didn't stay as they were. The lowest of those became SiH3SiH* + H*, 0.12 eV below the given state, which may be short-lived.", "In rev-vdW-DF2 1 of 6 starts of SiH3SiH2* on the clean face didn't stay as they were. The lowest of those became SiH2SiH2* + H*, 0.20 eV above the given state, which may be short-lived."]}, "run_times": ["a search for a fragment's layers with the learned potential PET-MAD (123 atoms): 4,929 s on 16 vCPUs (AMD EPYC).", "anneals by molecular dynamics, and relaxations with a learned potential, and not DFT (112 atoms): 161 s on one shared H100.", "relaxations with a learned potential, and not DFT (112 atoms): 2 s on one shared H100.", "rev-vdW-DF2 relaxation of a slab in our DFT code, 4 runs (112 atoms): 68 to 85 s each on 16 vCPUs (AMD EPYC).", "rev-vdW-DF2 single point on a slab in our DFT code, with a search for lower electronic states, 4 runs (112 to 121 atoms): 45 to 262 s each on 16 vCPUs (AMD EPYC, Intel Xeon).", "a search for a fragment's poses with the learned potential PET-MAD (95 atoms): 325 s on 16 vCPUs (AMD EPYC).", "a search for a step's saddles with the learned potential PET-MAD, 2 runs (96 to 121 atoms): 1,782 to 4,588 s each on 16 vCPUs (AMD EPYC, Intel Xeon).", "a search for a fragment's poses among spectators with the learned potential PET-MAD (120 atoms): 1,492 s on 16 vCPUs (AMD EPYC).", "rev-vdW-DF2 search for a saddle and its ends in our DFT code, with the learned potential PET-MAD choosing the steps (121 atoms): 753 s on 16 vCPUs (AMD EPYC).", "r²SCAN+rVV10 single point on a slab in our DFT code, with a search for lower electronic states, 2 runs (112 to 121 atoms): 152 to 188 s each on 16 vCPUs (AMD EPYC).", "optB88-vdW single point on a slab in our DFT code, with a search for lower electronic states, 2 runs (112 to 121 atoms): 56 to 65 s each on 16 vCPUs (AMD EPYC).", "RPBE single point on a slab in our DFT code, with a search for lower electronic states, 2 runs (112 to 121 atoms): 42 to 84 s each on 16 vCPUs (AMD EPYC, Intel Xeon).", "rev-vdW-DF2 force constants of an adsorbate by finite differences in our DFT code, 2 runs (121 atoms): 339 to 1,870 s each on 16 vCPUs (AMD EPYC, Intel Xeon)."]}